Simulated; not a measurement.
{"formula": "SrAl2", "space_group": "Imma", "property": "core-level binding energy in X-ray photoemission", "of": {"line": "Sr 3d5/2"}, "method": {"name": "HSE06 without the valence electrons' spin–orbit coupling, with a core electron lifted to the Fermi level on one atom in a supercell of 24 atoms, and the valence electrons relaxed (ΔSCF)", "program": "our DFT code", "known_error": "In our tests without moments, this calculation in HSE06 put 15 measured lines of elements past Ti too low by 0.4 to 2.8 eV, so only differences between one element's crystals should be set against measurements."}, "notes": ["The energies are the calculation's own, with no measured line to set their scale. In the supercell, our DFT code's search for a lower state of the electrons was off. Satellites, vibrations and surfaces are left out."], "caution": "The crystal's structure or ground state is in some doubt; see the notes after the results.", "structure": {"cell": {"a": 4.805, "b": 7.934, "c": 7.906}, "sites": [["Sr", "4e", 0, 0.25, 0.0509], ["Al", "8h", 0, 0.0691, 0.6609]], "relaxed_in": "r²SCAN", "starting_structure": "a calculated one from the Materials Project"}, "values": {"binding_energy_from_the_fermi_level_eV": 132.3, "counted_from": "the Fermi level"}, "ground_state": {"method": "r²SCAN", "program": "our DFT code", "energy_above_hull_meV_per_atom": 0, "magnetic_order": "none"}, "notes_on_the_results": {"notes": ["The same calculation in plain r²SCAN gives 133.62 eV. Part of that difference is the core's own, and alike in all of the element's crystals.", "The remaining notes are on the crystal's structure and ground state.", "Only estimates put some other structures of this formula higher, so one may still be lower. They rest partly on a stored DFT result in VASP's r²SCAN, shifted by a fit to the scale of our DFT code's r²SCAN, and partly on a structure that a learned potential relaxed, and DFT didn't."]}, "run_times": {"this_property": ["Our DFT code, HSE06 single point (6 atoms, 180 k-points): 8.4 min on 16 vCPUs (AMD EPYC).", "Our DFT code, HSE06 ΔSCF core-level binding energy from a ground state and a spin-polarised core-hole run (24 atoms, 45 k-points): 4.7 min on 32 vCPUs (AMD EPYC).", "Our DFT code, r²SCAN single point (6 atoms, 180 k-points): 5 s on 4 vCPUs (AMD EPYC).", "Our DFT code, r²SCAN ΔSCF core-level binding energy from a ground state and a spin-polarised core-hole run (24 atoms, 45 k-points): 51 s on 16 vCPUs (AMD EPYC).", "Together these used 5.0 vCPU-hours."]}}